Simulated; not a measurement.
{"formula": "EuNpO3", "space_group": "Pnma", "property": "Mössbauer parameters", "of": {"nucleus": "237Np"}, "method": {"name": "r²SCAN", "program": "dft", "known_error": "In our tests its isomer shifts missed 6 measured ones by 6 mm/s on average, of a range of 92."}, "notes": ["The parameters are for atoms at rest. They are calculated with harder PAW data than usual. Velocities are for the γ ray of 59.54 keV. They are calculated without the U, on the structure and in the magnetic order that r²SCAN+U gave. The coupling is eQVzz, for the ground level's tabulated quadrupole moment Q of +3886 mb (Stone, IAEA, INDC(NDS)-0833, 2021).", "The isomer shift is against NpAl₂, from the density at the nucleus by a straight line that is fitted to the measured shifts of 6 sites. So few sites, of which only one is in a metal, make the known error itself unsure. The one of Np(VI) was missed by 16 mm/s when it was left out of the fit. We haven't compared this nucleus's calculated couplings with measured ones.", "Spin–orbit coupling is left out, which can move the gradients at and beside Eu and Np. In our tests it moved some heavy elements' by next to nothing, and Bi's in Bi₂Se₃ by over half.", "The gradients are those of the magnetic state, whose order, uneven filling of the orbitals or slight distortion can give a site a gradient or an asymmetry that the structure's symmetry forbids.", "The remaining notes are on the crystal's structure and ground state.", "r²SCAN can make the volume of a compound of divalent Eu 5% too small.", "The ground state's moments on neptunium are the spins alone, without the orbital moments that spin–orbit coupling brings. The real moments on neptunium, and their order, may be quite different, or they may vanish.", "r²SCAN puts europium's filled 4f states too high, so the real gap may be much wider than r²SCAN's.", "The ground state's two gaps alone don't show whether spin–orbit coupling has inverted the bands.", "With spin–orbit coupling a gap in r²SCAN+U is usually too narrow, unless the bands are inverted, so it needn't be nearer the real one than the gap without.", "r²SCAN+U can choose the wrong magnetic order, or give one to a crystal that really has none."], "caution": "The crystal's structure or ground state is in some doubt; see the notes after the results.", "structure": {"cell": {"a": 6.144, "b": 8.565, "c": 5.947}, "sites": [["Eu", "4c", 0.0513, 0.25, 0.4826], ["Np", "4a", 0, 0, 0], ["O", "4c", 0.4467, 0.25, 0.6232], ["O", "8d", 0.1994, 0.5668, 0.6975]], "relaxed_in": "r²SCAN+U (U = 1 eV on Np)", "starting_structure": "a calculated one from the Materials Project"}, "values": {"sites": {"Np": {"isomer_shift_mm_per_s": -5, "quadrupole_coupling_mm_per_s": null}}}, "ground_state": {"method": "r²SCAN+U", "program": "dft", "energy_above_hull_meV_per_atom": 22, "magnetic_order": "ferromagnetic"}, "notes_on_the_results": {"notes": ["At Np the calculation gives a quadrupole coupling eQVzz of +29.83 mm/s, from Vzz = +15.2 at 60° to its shortest bond (to O) and η = 0.27, with Vzz in 10²¹ V/m².", "No quadrupole coupling is given as a value, since the f shell may be partly filled, and this calculation can't be relied on for which of its orbitals are filled.", "No hyperfine field is given, since at Np it usually comes mostly from the 5f electrons' orbital moment, which needs spin–orbit coupling.", "The remaining notes are on the crystal's structure and ground state.", "The electrons with a U may settle in several states, and this is the lowest that a search found in this cell."]}, "run_times": {"this_property": ["r²SCAN single point (20 atoms, 36 k-points, spin-polarised): 2.6 min on 4 vCPUs (Intel Xeon).", "r²SCAN single point (20 atoms, 144 k-points, spin-polarised): 93 s on 16 vCPUs (Intel Xeon).", "r²SCAN single point with electric field gradients (20 atoms, 144 k-points, spin-polarised, 800 eV cutoff): 7.3 min on 16 vCPUs (Intel Xeon).", "Together these used 2.5 vCPU-hours."]}}